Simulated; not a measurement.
{"formula": "Ni2NbAl", "space_group": "Fm-3m", "property": "relaxed structure and ground state", "method": {"name": "vdW-DF-cx", "program": "VASP 6.6.1", "in_general": "The crystal is relaxed with density functional theory in VASP, a plane-wave PAW code, using vdW-DF-cx, a nonlocal van der Waals functional, with spin. DFT starts from a learned potential's guess (PET-MAD or PET-OMat) where that lies near the starting structure, and from the starting structure too where the guess goes far. A few collinear magnetic orders are tried wherever a moment survives, and the relaxation keeps the starting symmetry unless such an order lowers it. All this is at 0 K, for perfectly ordered crystals, without zero-point energy, spin–orbit coupling or a Hubbard U. VASP gives the energies, forces and stresses, and our own optimiser moves the atoms and the cell, with the stress corrected for the finite cutoff."}, "structure": {"cell": {"a": 5.941}, "sites": [["Ni", "8c", 0.25, 0.25, 0.25], ["Nb", "4a", 0, 0, 0], ["Al", "4b", 0.5, 0.5, 0.5]], "relaxed_in": "vdW-DF-cx", "starting_structure": "a calculated one from the Materials Project", "before_relaxation": {"space_group": "Fm-3m", "cell": {"a": 5.961}, "sites": [["Ni", "8c", 0.25, 0.25, 0.25], ["Nb", "4a", 0, 0, 0], ["Al", "4b", 0.5, 0.5, 0.5]]}}, "values": {"volume_Å3_per_atom": 13.1, "density_g_per_cm3": 7.52, "formation_energy_eV_per_atom": -0.445, "band_gap_eV": 0.0, "magnetic_order": "none"}, "notes_on_the_results": {"notes": ["Relaxed Ni₂NbAl: space group Fm-3m, 4 atoms in the primitive cell, 13.10 Å³ per atom, 7.52 g/cm³", "Neighbours: Ni has 4 Al at 2.57 Å, 4 Nb at 2.57 Å and 6 Ni at 2.97 Å. Nb has 8 Ni at 2.57 Å and 6 Al at 2.97 Å. Al has 8 Ni at 2.57 Å and 6 Nb at 2.97 Å.", "Formation energy: −0.445 eV per atom, from ferromagnetic fcc Ni (space group Fm-3m), bcc Nb (space group Im-3m) and fcc Al (space group Fm-3m).", "Magnetism: no moments. No lower state came from starting with parallel spins.", "Band gap (vdW-DF-cx): none, so it is a metal. The density of states at the Fermi level, averaged over about 0.1 eV, is 0.57 per eV per atom."]}, "run_times": {"this_calculation": ["VASP, vdW-DF-cx single point, 4 runs (4 atoms, light settings): from 22 s (432 k-points) to 46 s (432 k-points, spin-polarised) on 16 vCPUs, summing to 2.3 min.", "The learned potential PET-OMat, finite-difference Hessian to precondition DFT's relaxation, 2 runs (4 atoms): 6 to 10 s each on 4 vCPUs (Intel Xeon).", "VASP, vdW-DF-cx relaxation, 2 runs (4 atoms): 78 s (7×7×7 k-mesh, 2 steps) and 3.9 min (13×13×13 k-mesh, 5 steps) on 16 vCPUs.", "VASP, vdW-DF-cx single point with band energies (4 atoms, 1,024 k-points, bands at 83 k-points): 63 s on 16 vCPUs (AMD EPYC).", "Together these used 2.3 vCPU-hours."]}}